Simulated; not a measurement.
{"formula": "V4Ru5Ge", "space_group": "P4/mmm", "property": "optical response and colour of a metal", "method": {"name": "r²SCAN", "program": "dft", "known_error": "In our tests on 21 metals, its reflectance near 633 nm missed the measured one by 4 percentage points in the median, but by 19 to 28 in copper, TiN and AuAl₂, and in an earlier test by 38 in VN."}, "notes": ["The spectrum is that of independent particles, without local fields or spin–orbit coupling. The free electrons' damping isn't calculated, but taken as 0.1 eV. The transitions between bands are smeared by 0.1 eV, and their lifetimes, which would smooth peaks and dips, are left out.", "A reflectance is a flat surface's at normal incidence, and the colour is that of its mirror reflection in daylight. They and ε are means over polarisations. The film is free-standing and has that mean ε, and the sunlight is AM1.5G. The sphere is far smaller than the wavelength, and a value for a range is a mean over photon energy.", "These are the figures of the magnetic order that is given, and can change much with that order. The plasma energy and colour can be far off if the moments are false.", "The lowest plasmon is taken as the first energy at which ε₁ rises through zero with an ε₂ under 2, or under 5 if that zero is sharp. The strongest peak of energy loss can lie far higher. Over 8 eV ε₁ often grazes zero, so the plasmon can be many eV wide, and another zero could have counted. Its energy hasn't been tested against measurement.", "The remaining notes are on the crystal's structure and ground state.", "r²SCAN can give a metal moments that are too large, or that the real one lacks, and can choose the wrong order."], "caution": "The crystal's structure or ground state is in some doubt; see the notes after the results.", "structure": {"cell": {"a": 2.998, "c": 14.968}, "sites": [["V", "2g", 0, 0, 0.0997], ["V", "2g", 0, 0, 0.2995], ["Ru", "1c", 0.5, 0.5, 0], ["Ru", "2h", 0.5, 0.5, 0.1981], ["Ru", "2h", 0.5, 0.5, 0.4017], ["Ge", "1b", 0, 0, 0.5]], "relaxed_in": "r²SCAN", "starting_structure": "a calculated one from the Alexandria database"}, "values": {"unscreened_plasma_energy_of_free_electrons_eV": 4.02, "least_unscreened_plasma_energy_over_polarisations_eV": 2.16, "polarisation_of_plasmon_and_onset": "across c", "lowest_plasmon_eV": 16.47, "interband_onset_eV": null, "reflectance_percent": {"450 nm": 62, "550 nm": 59, "633 nm": 58, "650 nm": 58}, "permittivity_at_633_nm": {"ε1": 12, "ε2": 34}, "interband_ε2": {"0.5 eV": 93, "0.75 eV": 50, "1 eV": 33, "1.25 eV": 29, "1.5 eV": 30, "2 eV": 34, "3 eV": 31, "5 eV": 12}, "colour_CIELAB": {"L*": 81, "a*": 1, "b*": -2, "C*": 2}, "sunlight_absorbed_by_an_opaque_piece_percent": 39, "daylight_through_a_10_nm_film_percent": 12, "width_of_hyperbolic_range_eV": 0.0, "absorption_of_a_small_sphere_in_water_um2_per_um3": {"400 to 700 nm": 7.2, "700 to 1350 nm": 3.9}, "mean_interband_ε2_from_800_to_2500_nm": 42}, "ground_state": {"method": "r²SCAN", "program": "dft", "energy_above_hull_meV_per_atom": 59, "magnetic_order": "ferromagnetic", "kind_of_order_is_decided_in_this_method": false}, "notes_on_the_results": {"notes": ["The free electrons' plasma energy is 4.02 eV (4.7 across c and 2.2 along c). The plasmon is given for light polarised across c, where the crystal conducts best. That polarisation's ε₁ first rises through zero at 1.23 eV, but with an ε₂ of 29 that is too damped to count as a plasmon. The lowest zero that is sharp, or has little loss, is the plasmon at 16.47 eV.", "Up to 8 eV, the mean ε₂ of the transitions between bands has a local peak of 36 at 2.6 eV. For light polarised across c, the ε₂ of the transitions between bands is already over 1 at 0.3 eV, the lowest energy that is looked at, so no onset is given. A clear window, in which it stays under 1 just above the plasmon, is looked for only where the plasmon lies under 5 eV.", "At 633 nm, depending on the polarisation, it reflects 57% across c and 60% along c, a contrast of 3 points.", "The absorption of a small sphere of it in water has no strong, clear peak between 0.5 and 5 eV, but rises to 40 μm² per μm³ by 5 eV. The sphere's plasmon needs ε₁ near −3.5 and a small ε₂.", "From 0.91 eV to 1.22 eV, ε₁ is negative for one polarisation and positive for another, and that is the widest of several such stretches. But to count as hyperbolic it has to be larger in size than ε₂ in both, and no such range is 0.05 eV wide. Within that stretch it comes nearest at 1.02 eV, where ε is −9.0 + 35i across c and 9.1 + 33i along c.", "The remaining notes are on the crystal's structure and ground state.", "The magnetic order is undecided, since the lowest states are too close to rank with confidence."]}, "run_times": {"this_property": ["r²SCAN single point with independent-particle optics (10 atoms, 1,024 k-points, 512-point k-mesh for the optics, 166 bands, k·p interpolation between the k-points, spin-polarised): 89 s on 16 vCPUs (AMD EPYC)."]}}